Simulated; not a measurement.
{"formula": "Ba2CoWO6", "space_group": "Fm-3m", "property": "surface energy and band edges", "of": {"face": "(1 0 0)", "termination": "half a plane of Ba, with O at 0.10 Å beneath it as cut"}, "method": {"name": "r²SCAN+U (U = 2.3 eV on Co and 3 eV on W) on a slab, with HSE06 for the band edges that are marked so", "program": "dft", "known_error": "Magnets with a gap are untested, and on ten faces of other crystals ionisation energies were on average 0.8 eV too low in r²SCAN and 0.4 eV off in HSE06, and up to 1.7 and 1.1 too low. No slab in those tests had a U."}, "notes": ["The slab was started in the crystal's magnetic order, and no other was tried at the face.", "The moments are sizes, for each element's outermost atoms, however deep those lie. Each is within a sphere whose radius is about 0.4 of its atom's shortest bond, so a change in that bond at the face changes the value by that alone.", "The cut leaves half of one plane on each side, and a face that ends in a whole plane can have very different values.", "The cut breaks 36.3 Ba–O (2.87 to 2.88 Å) and 6.1 Co–O (2.13 Å) bonds per nm², for the two new faces together.", "The slab is bare and stoichiometric. A learned potential (PET-OMat) chose its cut and starting positions, from which r²SCAN+U relaxed it, with its middle held. A reconstruction may have been missed.", "The values leave out spin–orbit coupling.", "The remaining notes are on the crystal's structure and ground state.", "In our tests on oxides, the gap in r²SCAN with a U missed measured ones by 0.5 eV on average, and was about as often too wide as too narrow.", "r²SCAN+U can choose the wrong magnetic order, or give one to a crystal that really has none."], "caution": "Some of these results are doubtful; see the notes after them.", "structure": {"cell": {"a": 8.126}, "sites": [["Ba", "8c", 0.25, 0.25, 0.25], ["Co", "4a", 0, 0, 0], ["W", "4b", 0.5, 0.5, 0.5], ["O", "24e", 0.2627, 0, 0]], "relaxed_in": "r²SCAN+U (U = 2.3 eV on Co and 3 eV on W)", "starting_structure": "a measured one from the Crystallography Open Database", "slab": {"atoms": 100, "thickness_A": 20.3, "surface_cell": {"a": 5.75, "b": 11.48, "gamma": 90.0}}}, "values": {"surface_energy_J_per_m2": 1.2, "ionisation_energy_eV": 3.5, "electron_affinity_eV": 0.78, "ionisation_energy_hse06_eV": 3.87, "electron_affinity_hse06_eV": 0.48, "gap_at_face_eV": 2.71, "tensile_surface_stress_averaged_over_directions_N_per_m": 2.4, "outer_atoms_move_out_from_slab_middle_A": {"Ba": -0.24}, "moment_within_spheres_of_topmost_atoms_μB": {"Co": 2.54}, "their_moment_within_spheres_in_the_crystal_μB": {"Co": 2.65}}, "ground_state": {"method": "r²SCAN+U", "program": "dft", "energy_above_hull_meV_per_atom": 0, "magnetic_order": "antiferromagnetic"}, "notes_on_the_results": {"notes": ["In HSE06 the crystal and the slab may have their open shells in different states, so its band edges are less sure.", "In the slab's middle, the orbitals that have a U started from the crystal's own filling. Near its faces they went on from a thinner slab's, which had started from that too. The free atoms were slightly shaken. Some or all of the outer Co ions ended in another filling than the crystal's. The outer ions' other fillings weren't searched, and one may lie lower.", "Another cut of this face gives 1.21 J/m², as the mean of its two sides."]}, "run_times": {"this_property": ["The learned potential PET-OMat, first guess at the structure, which DFT may not use (20 atoms): 10 s on 4 vCPUs (AMD EPYC).", "The learned potential PET-OMat, screening and relaxations of candidate slabs, 4 runs: from 77 s (at most 96 atoms, 1 face) to 5.2 min (at most 200 atoms, 2 faces) on 16 vCPUs (AMD EPYC), summing to 12 min.", "r²SCAN+U relaxation in a fixed cell, 11 runs (spin-polarised): from 70 s (20 atoms, 81 k-points, 5 steps) to 9.5 min (100 atoms, 6 k-points, cell with vacuum, 7 steps) on 16 vCPUs, summing to 53 min.", "r²SCAN+U single point, 15 runs (spin-polarised): from 15 s (20 atoms, 81 k-points) to 6.2 min (120 atoms, 12 k-points, cell with vacuum) on 16 vCPUs (AMD EPYC), summing to 37 min.", "r²SCAN+U single point (20 atoms, 48 k-points, spin-polarised): 46 s on 4 vCPUs (AMD EPYC).", "r²SCAN+U single point with band energies, 4 runs (spin-polarised, cell with vacuum): from 7.4 min (100 atoms, 8 k-points, bands at 22 k-points) to 11 min (120 atoms, 12 k-points, bands at 22 k-points) on 16 vCPUs (AMD EPYC), summing to 36 min.", "r²SCAN+U single point with band energies (20 atoms, 30 k-points, bands at 1 k-point, spin-polarised): 25 s on 4 vCPUs (AMD EPYC).", "HSE06 single point with band energies (20 atoms, 30 k-points, bands at 4 k-points, spin-polarised): 84 s on 16 vCPUs (AMD EPYC).", "HSE06 single point, with its SCF unconverged, 3 runs (80 atoms, spin-polarised, cell with vacuum): from 16 min (4 k-points) to 61 min (6 k-points) on 32 vCPUs, summing to 1.8 h.", "HSE06 single point, with its SCF unconverged (60 atoms, 6 k-points, spin-polarised, cell with vacuum): 12 min on 16 vCPUs (AMD EPYC).", "HSE06 single point, unfinished (80 atoms, 4 k-points, spin-polarised, cell with vacuum): 5.0 h on 32 vCPUs (Intel Xeon).", "HSE06 single point, unfinished (60 atoms, 6 k-points, spin-polarised, cell with vacuum): 5.0 h on 16 vCPUs (AMD EPYC).", "HSE06 single point (60 atoms, 6 k-points, spin-polarised, cell with vacuum): 2.0 h on 32 vCPUs (AMD EPYC).", "Together these used 403 vCPU-hours.", "These runs were for 4 cuts of its faces together."]}}